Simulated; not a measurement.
{"formula": "ScPtZn2", "space_group": "Fm-3m", "property": "Bader charges", "method": {"name": "r²SCAN, with Bader's analysis of the density", "program": "our DFT code", "known_error": "In our tests on over 100 crystals, our DFT code's and VASP's mean charges of an element differed by 0.01 e in the median, and by about 0.3 e at most, in perchlorates, where our DFT code's match a calculation with all the electrons."}, "notes": ["A Bader charge is not an oxidation state: in a salt it's usually smaller, and in an alloy it also counts how the atoms share the space.", "Our own script averages the atoms' charges, and gives any maximum of the density on a bond between two like atoms of a non-metal or metalloid to those atoms.", "Electrons between the atoms, as in an electride, count as an atom's unless the density has a maximum there.", "The values leave out spin–orbit coupling."], "values": {"mean_charges_e": {"Sc": 1.55, "Pt": -1.58, "Zn": 0.01}, "mean_basin_volumes_Å3": {"Sc": 10.4, "Pt": 23.4, "Zn": 13.6}}, "structure": {"cell": {"a": 6.248}, "sites": [["Sc", "4a", 0, 0, 0], ["Pt", "4b", 0.5, 0.5, 0.5], ["Zn", "8c", 0.25, 0.25, 0.25]], "relaxed_in": "r²SCAN", "starting_structure": "a calculated one from the Open Quantum Materials Database"}, "ground_state": {"method": "r²SCAN", "program": "our DFT code", "energy_above_hull_meV_per_atom": 53, "magnetic_order": "none"}, "notes_on_the_results": {"notes": ["The remaining notes are on the crystal's structure and ground state.", "Another structure of this formula, one from OQMD in space group Pmmn, lies 29 meV per atom below the crystal."]}, "run_times": {"this_property": ["Our DFT code, r²SCAN single point with Bader charges (4 atoms, 15×15×15 k-mesh): 9 s on 4 vCPUs (AMD EPYC)."]}}